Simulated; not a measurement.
{"subject": "Diffusion of one Pd adatom on Mo(100)", "series": ["Adatoms on Mo(100), in which the adatom changes", "Pd adatoms on metals' bcc (100) faces, in which the substrate's metal changes"], "substrate": "The cell has Mo₉₆ and one adatom, in 12.52 × 12.52 Å at 90°, and is 23.3 Å high. It was cut from the bcc crystal (a = 3.130 Å in PBEsol), and its lowest 32 atoms are held. The clean slab was relaxed in each semilocal method, also from one random shake, which found nothing lower by over 0.02 eV. No other reconstruction was tried, whatever the real face does.", "method": {"PBEsol": "Plane-wave PAW in the DFT code, with a cutoff of 420 eV (the middle of a smooth one), 3 × 3 k-points centred on Γ, Gaussian smearing of 0.15 eV extrapolated to zero, and a dipole correction. Sites and saddles were run without spin, unless a test of each found a lower magnetic state. Each site and saddle is converged to 0.03 eV/Å on DFT's own forces, and each saddle's DFT curvature along its path is negative or nearly zero, unless a doubt says otherwise. Forces had an SCF tolerance of 1e-6 eV an atom, which is looser than the default. Each energy had the default, and the program's search for lower electronic states. In a magnetic slab that search keeps the order of the slab's moments.", "r²SCAN+rVV10": "Converged in the same way at its own lattice constant (+0.4%), with a cutoff of 450 eV. Its points began at PBEsol's, and it had no search of its own for other sites or paths.", "RPBE": "Converged in the same way at its own lattice constant (+1.4%), with a cutoff of 420 eV. Its points began at PBEsol's, and it had no search of its own for other sites or paths.", "search": "The learned potential PET-MAD-S v1.6.0, corrected to this case's 75 PBEsol points, proposed the structures. From 9 unlike places it found 3 sites and traced 8 paths between sites, and 6 exchanges with one surface atom, of which DFT followed the lowest if it came within about 0.6 eV of the hops. Every energy here is DFT's, but which sites a saddle joins, and the stability of each point in other directions, rest on that corrected potential.", "left_out": "The energies have no zero-point or thermal part, and no spin–orbit coupling. The cell is neutral, and the surface has no defects but those named."}, "known_errors": ["Against 87 measured barriers on flat faces, mostly of metals, r²SCAN+rVV10's median error is 26% (0.08 eV), more often too high than too low, which misses our mark of 20%. Between cases that share an adatom or a substrate and differ by over 0.1 eV, it has the right order in 169 of 186 pairs, with a mean error of 47% of the mean difference. The measurements have errors too, and those of different laboratories sometimes differ severalfold. On the 67 that all three have, the median errors are 25% in r²SCAN+rVV10, 26% in PBEsol and 19% in RPBE.", "Against 26 measured adsorption energies of metal atoms, nearly all on metals, r²SCAN+rVV10's median error is 26% (0.53 eV; always guessing the measured median gives 15%), and it binds too strongly in 21. That misses our mark of 10%.", "A harder search from other starts, begun on another potential, was made for 24 random cases of this sort. It changed none of 31 barriers by over 0.03 eV, and 2 more had a value in only one of the searches. Rearranged structures are only met by chance, and it met one over 0.1 eV below the usual search's lowest in 1 of those cases. In one its lowest site was 1.6 eV (20%) higher.", "In 15 random cases on flat metals, two more layers with a finer k-mesh and more vacuum changed barriers by a mean of 0.01 eV (2% of their mean size) and at most 0.03 eV, and adsorption energies by a mean of 0.04 eV (1% or less of their mean size) and at most 0.14 eV. In 1 case the larger cell gave no barrier. In one more the two cells' lowest sites were unlike structures, 2.8 eV apart.", "In 11 random cases on flat metals, a wider cell changed barriers by a mean of 0.01 eV (3% of their mean size) and at most 0.07 eV, and adsorption energies by a mean of 0.04 eV (1% of their mean size) and at most 0.11 eV. In one more the two cells' lowest sites were unlike structures, 1.1 eV apart."], "meanings": "An adsorption energy is from the clean slab and the free atom, and is negative where the atom binds. A barrier for hopping is the highest saddle on the lowest route that was found from the adatom's lowest site to a copy of it, less that site's energy. A structure counts as rearranged, and not as a site, if an atom of the slab has left its place, or if the adatom lies over 2 Å below where it would touch the slab from above (by covalent radii). In an exchange the adatom takes a surface atom's place, and that atom becomes the adatom. Its barrier also counts from the lowest site.", "doubts": ["Some of these results are doubtful; see the notes after them."], "energies_eV": {"barrier for hopping, in the easiest direction": {"PBEsol": 0.758, "r²SCAN+rVV10": 0.704, "RPBE": 0.579}, "barrier for exchange with a surface atom": {"PBEsol": 0.901, "r²SCAN+rVV10": 1.109, "RPBE": 1.021}, "adsorption energy": {"PBEsol": -5.047, "r²SCAN+rVV10": -4.99, "RPBE": -3.902}}, "agreement_between_methods": ["The barrier for hopping spans 0.179 eV among these 3 methods, or 26% of their mean size.", "The adsorption energy spans 1.145 eV among these 3 methods, or 25% of their mean size.", "Of the easiest hop and exchange, the easiest hop is lower in PBEsol, r²SCAN+rVV10 and RPBE.", "They agree on the sign of each energy that more than one of them gives."], "rates_per_second": {"about": "At 25, 100, 250 and 400 °C, for crossing one copy of that saddle from the site that its barrier counts from, by transition-state theory with no tunnelling or recrossing. Every method takes PBEsol's prefactors, which treat the adatom alone, on a held slab, as a quantum harmonic oscillator. The prefactors haven't been checked against measurements, and an error of 0.1 eV in a barrier changes a rate 49-fold at 25 °C and 5.6-fold at 400 °C.", "hopping, in the easiest direction": {"prefactor": "2.6e12, 2.6e12, 2.6e12, 2.6e12 (from vibrations of 2.8, 2.9 and 4.2 THz at the site, and 3.0 and 4.5 THz across the saddle)", "PBEsol": "4.0e-1, 1.5e2, 1.3e5, 5.5e6", "r²SCAN+rVV10": "3.3e0, 8.0e2, 4.3e5, 1.4e7", "RPBE": "4.2e2, 3.9e4, 6.8e6, 1.2e8", "fastest_over_slowest": "1.1e3, 2.6e2, 53, 22"}, "exchange with a surface atom": {"prefactor": "2.6e12, 2.6e12, 2.6e12, 2.6e12 (assumed to be that for hopping in the easiest direction, so these rates may be tenfold off or more)", "PBEsol": "1.5e-3, 1.8e0, 5.4e3, 4.6e5", "r²SCAN+rVV10": "4.7e-7, 2.7e-3, 5.4e1, 1.3e4", "RPBE": "1.4e-5, 4.2e-2, 3.8e2, 5.9e4", "fastest_over_slowest": "3.3e3, 6.4e2, 1.0e2, 36"}}, "routes_in_PBEsol": {"barrier for hopping, in the easiest direction": "Routes of this height span the whole plane. On the corrected potential one of them has 4 moves, of 0.2, 0.2, 2.9 and 2.9 Å, and advances by (-3.1, 3.1) Å. A move of under 0.3 Å is the surface's own rearrangement, such as a dimer's flip.", "barrier for exchange with a surface atom": "On the corrected potential the Mo atom that is pushed out ends 4.6 Å from where the adatom was."}, "sites_and_saddles_in_PBEsol": {"lowest site": {"place": "0.3 Å from a fourfold hollow", "nearest_neighbours_A": "1 Mo at 2.65, 2 Mo at 2.68, 1 Mo at 2.69, 1 Mo at 2.73", "height_over_the_clean_slab's_outermost_atom_A": 1.28, "most_displaced_atom_of_the_slab": "Mo, by 0.36 Å", "adatom's_Bader_charge_e": -0.75, "adatom's_Hirshfeld_moment_muB": 0.0, "change_in_the_work_function_eV": 0.1, "atoms_around_the_adatom_A": "Pd 0.00 0.00 0.00; Mo 1.66 -1.66 -1.22; Mo -1.78 -1.54 -1.28; Mo 1.54 1.78 -1.28; Mo -0.12 0.12 -2.68; Mo -1.70 1.70 -1.28; Mo -0.13 -2.99 -2.71; Mo 2.99 0.13 -2.71; Mo -3.22 0.12 -2.66; Mo -0.11 3.23 -2.66"}, "saddle of the hop": {"energy_over_the_lowest_site_eV": 0.758, "place": "a bridge", "nearest_neighbours_A": "2 Mo at 2.51", "height_over_the_clean_slab's_outermost_atom_A": 1.84, "most_displaced_atom_of_the_slab": "Mo, by 0.38 Å", "adatom's_Bader_charge_e": -0.53, "adatom's_Hirshfeld_moment_muB": 0.0, "change_in_the_work_function_eV": 0.05, "adatom's_rough_share_of_the_motion_along_the_path": 0.96, "atoms_around_the_adatom_A": "Pd 0.00 0.00 0.00; Mo 0.10 -1.71 -1.83; Mo -0.10 1.71 -1.83; Mo -2.85 1.39 -1.79; Mo 2.85 -1.39 -1.79; Mo -1.55 -0.02 -3.32; Mo 1.55 0.02 -3.32; Mo -3.21 -1.39 -1.83; Mo 3.21 1.39 -1.83"}, "saddle of the exchange": {"energy_over_the_lowest_site_eV": 0.901, "nearest_neighbours_A": "1 Mo at 2.56, 1 Mo at 2.58, 2 Mo at 2.74", "height_over_the_clean_slab's_outermost_atom_A": 0.67, "most_displaced_atom_of_the_slab": "Mo, by 2.02 Å, with its neighbours 1 Mo at 2.37, 2 Mo at 2.55, 1 Pd at 2.56, 1 Mo at 2.77 Å", "adatom's_Bader_charge_e": -0.66, "adatom's_Hirshfeld_moment_muB": 0.0, "change_in_the_work_function_eV": 0.07, "adatom's_rough_share_of_the_motion_along_the_path": 0.53, "atoms_around_the_adatom_A": "Pd 0.00 0.00 0.00; Mo -1.81 -1.81 0.07; Mo 0.99 0.99 -2.16; Mo 2.58 -0.62 -0.69; Mo -0.62 2.58 -0.70; Mo 0.90 -2.15 -2.01; Mo -2.15 0.90 -2.01; Mo 2.44 2.44 -0.70; Mo -0.61 -0.61 -3.67; Mo -2.22 -2.22 -2.22; Mo -0.54 -3.91 -0.60; Mo -3.91 -0.54 -0.60"}, "end of the exchange": {"nearest_neighbours_A": "1 Mo at 2.70, 2 Mo at 2.71, 1 Mo at 2.74, 1 Mo at 2.79, 2 Mo at 3.04, 2 Mo at 3.07, 1 Mo at 3.08", "height_over_the_clean_slab's_outermost_atom_A": 0.1, "most_displaced_atom_of_the_slab": "Mo, by 3.00 Å, with its neighbours 1 Mo at 2.37, 2 Mo at 2.47 Å", "place": "in the place of the atom that it pushed out", "adatom's_Bader_charge_e": -0.7, "adatom's_Hirshfeld_moment_muB": 0.0, "change_in_the_work_function_eV": -0.22, "atoms_around_the_adatom_A": "Pd 0.00 0.00 0.00; Mo 1.59 1.59 -1.50; Mo 1.59 -1.60 -1.51; Mo -1.60 1.59 -1.51; Mo -1.58 -1.58 -1.58; Mo -1.75 -1.75 1.29; Mo -0.03 3.04 -0.14; Mo 3.04 -0.03 -0.14; Mo -3.06 -0.15 -0.06; Mo -0.15 -3.06 -0.06; Mo -0.01 -0.01 -3.08"}, "other site 1": {"energy_over_the_lowest_site_eV": 0.004, "place": "a fourfold hollow", "nearest_neighbours_A": "1 Mo at 2.64, 2 Mo at 2.68, 1 Mo at 2.70, 1 Mo at 2.72", "height_over_the_clean_slab's_outermost_atom_A": 1.29, "most_displaced_atom_of_the_slab": "Mo, by 0.23 Å", "adatom's_Bader_charge_e": -0.76, "adatom's_Hirshfeld_moment_muB": 0.0, "change_in_the_work_function_eV": 0.1, "atoms_around_the_adatom_A": "Pd 0.00 0.00 0.00; Mo -1.66 -1.65 -1.23; Mo 1.79 -1.52 -1.28; Mo -1.52 1.79 -1.28; Mo 0.12 0.12 -2.69; Mo 1.70 1.70 -1.29; Mo 0.13 -2.99 -2.71; Mo -3.00 0.13 -2.71; Mo 3.23 0.12 -2.67; Mo 0.12 3.23 -2.67"}, "other site 2": {"energy_over_the_lowest_site_eV": 0.005, "place": "0.3 Å from a fourfold hollow", "nearest_neighbours_A": "1 Mo at 2.65, 1 Mo at 2.67, 1 Mo at 2.68, 1 Mo at 2.70, 1 Mo at 2.73", "height_over_the_clean_slab's_outermost_atom_A": 1.29, "most_displaced_atom_of_the_slab": "Mo, by 0.35 Å", "adatom's_Bader_charge_e": -0.75, "adatom's_Hirshfeld_moment_muB": 0.0, "change_in_the_work_function_eV": 0.11, "atoms_around_the_adatom_A": "Pd 0.00 0.00 0.00; Mo 1.66 -1.65 -1.23; Mo -1.80 -1.50 -1.29; Mo 1.51 1.80 -1.29; Mo -0.12 0.12 -2.70; Mo -1.69 1.70 -1.29; Mo -0.13 -2.99 -2.71; Mo 3.00 0.13 -2.71; Mo -3.23 0.12 -2.68; Mo -0.12 3.23 -2.68"}}, "clean_surface": {"work_function_eV": {"PBEsol": 4.1, "r²SCAN+rVV10": 4.1, "RPBE": 3.81}, "top_layer's_d_band_centre_from_the_Fermi_level_eV": {"PBEsol": {"Mo": -0.02}}, "largest_Hirshfeld_moment_of_an_atom_muB": {"PBEsol": 0.0, "r²SCAN+rVV10": 0.69, "RPBE": 0.0}}, "free_atom": {"moment_muB": {"PBEsol": 0.0, "r²SCAN+rVV10": 0.0, "RPBE": 0.0}}, "notes_on_the_results": {"doubts": ["At the saddle of the exchange an atom far from the adatom has moved by 0.4 Å, so its energy probably depends on the cell's size.", "The clean slab is magnetic in r²SCAN+rVV10 (up to 0.69 μB on an atom), but not in PBEsol and RPBE. That magnetism may be an error of the functional, which its values then carry."]}, "run_times": ["r²SCAN+rVV10 relaxation of a bulk metal in the DFT code (1 atoms): 9 s on 8 vCPUs (AMD EPYC).", "r²SCAN+rVV10 relaxation of a clean slab (96 atoms): 3,451 s on 16 vCPUs (AMD EPYC).", "PBEsol relaxation of a bulk metal in the DFT code (1 atoms): 7 s on 8 vCPUs (AMD EPYC).", "PBEsol relaxation of a clean slab, 2 runs (96 atoms): 278 to 531 s each on 16 vCPUs (AMD EPYC).", "search for sites and paths on the learned potential PET-MAD-S v1.6.0 (97 atoms): 325 s on 8 vCPUs (AMD EPYC).", "PBEsol single points that steer the search in the DFT code, 10 runs (97 atoms): 9 to 24 s each on one H100.", "search for sites and paths on the learned potential PET-MAD-S v1.6.0, corrected to the DFT points so far, 4 runs (97 atoms): 398 to 1,546 s each on 8 vCPUs (AMD EPYC, Intel Xeon).", "PBEsol points that settle a minimum, and its search for lower states, in the DFT code, 6 runs (97 atoms): 48 to 112 s each on one H100.", "PBEsol points that settle a saddle, and its search for lower states, in the DFT code, 4 runs (97 atoms): 60 to 80 s each on one H100.", "search for sites and paths on the learned potential PET-MAD-S v1.6.0, corrected to the DFT points so far (97 atoms): 1,313 s on 16 vCPUs (AMD EPYC).", "PBEsol single point of a clean slab, with the search for lower states, in the DFT code (96 atoms): 424 s on 16 vCPUs (AMD EPYC).", "PBEsol states of a free atom in the DFT code (1 atoms): 14 s on 8 vCPUs (AMD EPYC).", "PBEsol single points for the adatom's vibrations in the DFT code, 3 runs (97 atoms): 25 s each on one H100.", "r²SCAN+rVV10 single point of a clean slab, with the search for lower states, in the DFT code (96 atoms): 1,305 s on 16 vCPUs (AMD EPYC).", "r²SCAN+rVV10 states of a free atom in the DFT code (1 atoms): 108 s on 8 vCPUs (AMD EPYC).", "r²SCAN+rVV10 points that settle a saddle, and its search for lower states, in the DFT code, 3 runs (97 atoms): 84 to 286 s each on one H100.", "r²SCAN+rVV10 points that settle a minimum, and its search for lower states, in the DFT code, 3 runs (97 atoms): 112 to 131 s each on one H100.", "RPBE relaxation of a bulk metal in the DFT code (1 atoms): 7 s on 8 vCPUs (AMD EPYC).", "RPBE relaxation of a clean slab, 2 runs (96 atoms): 254 to 824 s each on 16 vCPUs (AMD EPYC).", "RPBE single point of a clean slab, with the search for lower states, in the DFT code (96 atoms): 613 s on 16 vCPUs (AMD EPYC).", "RPBE states of a free atom in the DFT code (1 atoms): 18 s on 8 vCPUs (AMD EPYC).", "RPBE points that settle a saddle, and its search for lower states, in the DFT code, 3 runs (97 atoms): 56 to 101 s each on one H100.", "RPBE points that settle a minimum, and its search for lower states, in the DFT code, 3 runs (97 atoms): 68 to 109 s each on one H100."]}